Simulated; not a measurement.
{"formula": "Ca2Fe2O5", "space_group": "Pnma", "property": "relaxed structure and ground state", "method": {"name": "r²SCAN", "program": "VASP 6.6.1", "in_general": "The crystal is relaxed with density functional theory in VASP, a plane-wave PAW code, using r²SCAN, a meta-GGA functional, with spin. DFT starts from a learned potential's guess (PET-MAD or PET-OMat) where that lies near the starting structure, and from the starting structure too where the guess goes far. A few collinear magnetic orders are tried wherever a moment survives, and the relaxation keeps the starting symmetry unless such an order lowers it. All this is at 0 K, for perfectly ordered crystals, without zero-point energy, spin–orbit coupling, a Hubbard U or long-range dispersion forces. VASP gives the energies, forces and stresses, and our own optimiser moves the atoms and the cell, with the stress corrected for the finite cutoff."}, "values": {"volume_Å3_per_atom": 12.31, "density_g_per_cm3": 4.07, "formation_energy_eV_per_atom": -2.434, "cohesive_energy_eV_per_atom": 5.49, "band_gap_eV": 1.27, "least_direct_gap_eV": 1.36, "magnetic_order": "antiferromagnetic", "net_spin_moment_μB_per_formula_unit": 0.0, "largest_atomic_spin_moment_μB": 3.74}, "structure": {"cell": {"a": 5.423, "b": 14.668, "c": 5.572}, "sites": [["Ca", "8d", 0.0257, 0.1084, 0.4787], ["Fe", "4a", 0, 0, 0], ["Fe", "4c", 0.0538, 0.25, 0.9359], ["O", "4c", 0.3989, 0.25, 0.8714], ["O", "8d", 0.0273, 0.6405, 0.9248], ["O", "8d", 0.2311, 0.5174, 0.2687]], "relaxed_in": "r²SCAN", "starting_structure": "a measured one from the Crystallography Open Database", "before_relaxation": {"space_group": "Pnma", "cell": {"a": 5.425, "b": 14.784, "c": 5.593}, "sites": [["Ca", "8d", 0.0184, 0.1079, 0.4769], ["Fe", "4a", 0, 0, 0], ["Fe", "4c", 0.0538, 0.25, 0.9346], ["O", "4c", 0.4035, 0.25, 0.8797], ["O", "8d", 0.0267, 0.641, 0.9226], ["O", "8d", 0.2371, 0.5162, 0.2625]]}}, "measured": ["Measured at 300 K: a = 5.425 Å, b = 14.784 Å and c = 5.593 Å (Kagomiya et al., Physical Chemistry Chemical Physics, 2017; COD 7229416). The relaxed volume is 1.2% smaller. In the measured cell, the relaxed fractional coordinates put every atom within 0.06 Å of its measured place."], "notes_on_the_results": {"notes": ["Relaxed Ca₂Fe₂O₅: space group Pnma, 36 atoms in the primitive cell, 12.31 Å³ per atom, 4.07 g/cm³", "Neighbours: Ca has 8 O (6 at 2.31 to 2.49 and 2 at 2.80 to 3.05 Å) and 2 Fe at 3.03 and 3.11 Å [1 more O at 3.37 Å]. Fe1 has 6 O (2 at 1.96, 2 at 1.97 and 2 at 2.11 Å) [FeO₆ octahedron, angles 87 to 93°]. Fe2 has 4 O (2 at 1.84 and 2 at 1.91 Å) [FeO₄ tetrahedron, angles 105 to 122°]. O1 has 2 Fe at 1.91 Å (127° apart) and 2 Ca at 2.34 Å. O2 has 2 Fe at 1.84 and 2.11 Å and 3 Ca (1 at 2.31, 1 at 2.49 and 1 at 3.05 Å). O3 has 2 Fe at 1.96 and 1.97 Å (163° apart) and 4 Ca (3 at 2.39 to 2.48 and 1 at 2.80 Å). The shortest Ca–Ca distance is 3.20 Å and Fe–Fe 3.41 Å.", "Formation energy: −2.434 eV per atom, from fcc Ca (space group Fm-3m), ferromagnetic bcc Fe (space group Im-3m) and O₂ molecules.", "Cohesive energy: 5.49 eV per atom, from free atoms. The elements' own are Ca 2.09, Fe 4.66, O 2.81.", "Magnetism: antiferromagnetic, with no net moment. Spins are opposed in all of the Fe2–Fe2 pairs at 3.41 Å and in all of the Fe1–Fe2 pairs at 3.70 Å. The spins form alternating (120) layers, 2.2 Å apart. The pairs that O bridges at over 140° are Fe–O–Fe at 3.89 Å (163°), all opposed. The moments within atomic spheres, whose radii are about 0.4 of each atom's shortest bond and so grow with it, are Fe1 ±3.74, Fe2 ±3.52, O2 ±0.13 μB.", "This is the lowest state found from 31 collinear starts. On the structure relaxed from parallel spins, rougher runs with fewer k-points give the states these energies in meV per Fe, by the share of pairs that are opposed: this order (all of Fe2–Fe2 at 3.38 Å, all of Fe1–Fe2 at 3.76 Å, all of Fe1–Fe1 at 3.87 Å and none at 7.46 Å), −285; all of Fe2–Fe2 at 3.38 Å, half of Fe1–Fe2 at 3.76 Å, all of Fe1–Fe1 at 3.87 Å and all at 7.46 Å, −236; all of Fe2–Fe2 at 3.38 Å, half of Fe1–Fe2 at 3.76 Å, all of Fe1–Fe1 at 3.87 Å and none at 7.46 Å, −235; parallel, 0. With each relaxed and with the full k-points, this state lies 305 meV per Fe below parallel spins. The list leaves out further states, from −224 up. In the list, the state at 0 is a metal.", "Band gap (r²SCAN): 1.27 eV, indirect, from the zone-boundary point k = (0, 0, 0.5) to the zone-boundary point k = (0.5, 0, 0). The least direct gap is 1.36 eV, at the zone-boundary point k = (0, 0, 0.5). Here k is in the reciprocal axes of the conventional cell."]}, "run_times": {"this_calculation": ["The learned potential PET-OMat, first guess at the structure, which DFT may not use (36 atoms): 10 s on 4 vCPUs (AMD EPYC).", "VASP, r²SCAN single point, 2 runs (36 atoms, light settings): 25 min (12 k-points, spin-polarised) and 72 min (32 k-points) on 4 vCPUs (AMD EPYC).", "VASP, r²SCAN single point, 32 runs (spin-polarised): from 11 min (36 atoms, 32 k-points, light settings) to 49 min (72 atoms, 16 k-points, light settings) on 16 vCPUs, summing to 11 h.", "The learned potential PET-OMat, finite-difference Hessian to precondition DFT's relaxation, 2 runs (36 atoms): 10 to 12 s each on 4 vCPUs.", "VASP, r²SCAN relaxation (36 atoms, 50 k-points, spin-polarised, 8 steps): 2.0 h on 32 vCPUs (AMD EPYC).", "VASP, r²SCAN relaxation (36 atoms, 12 k-points, spin-polarised, 5 steps): 46 min on 16 vCPUs (Intel Xeon).", "VASP, r²SCAN single point with band energies (36 atoms, 50 k-points, bands at 104 k-points, spin-polarised): 78 min on 32 vCPUs (Intel Xeon).", "Together these used 293 vCPU-hours."]}}